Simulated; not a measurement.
{"formula": "AcPuSe2", "space_group": "R-3m", "property": "magnetic ground state among collinear orders", "method": {"name": "r²SCAN+rVV10", "program": "dft", "known_error": "On compounds of Ce, Yb and the actinides in our tests, it told rightly whether a magnet has a net moment or is an antiferromagnet in 29 of 41, and gave moments to 30 of 43 that have no magnetic order."}, "notes": ["The moments are spins alone, and a site's is that within a sphere whose radius is about 0.4 of its atom's shortest bond.", "The values with spin–orbit coupling rest on a further run, with no atom moved and the spins started along c. All the others leave it out. A small change in an actinide's spin doesn't show that the coupling matters little.", "The polarisation is averaged over about 0.1 eV.", "A partly filled 5f shell has several states in r²SCAN, and a calculation can end in one that is up to 0.1 eV per atom above the lowest, with another gap and another ranking of the magnetic orders. In our tests, r²SCAN's volumes for metals with moments on plutonium ran from 6% too small to 10% too large.", "The moments on plutonium are the spins alone, without the orbital moment, which opposes the spin and is usually as large or larger. The real moments on plutonium, and their order, may be quite different, and in many such metals they vanish. With five 5f electrons plutonium's real moment is about 1 μB at most, and with six it is zero, so a larger spin here doesn't mean a larger real moment.", "DFT can miss strong correlation in the 5f bands of plutonium, so the real states at the Fermi level may be quite different.", "r²SCAN+rVV10 can give a metal moments that are too large, or that the real one lacks, and can choose the wrong order."], "caution": "Some of these results are doubtful; see the notes after them.", "values": {"magnetic_order": "ferromagnetic", "kind_of_order_is_decided_in_this_method": true, "net_moment_μB_per_formula_unit": 5.78, "magnetisation_T": 0.59, "site_moments_μB": {"Pu": 5.21, "Se": -0.03}, "spin_polarisation_at_fermi_level_percent": 52, "with_spin_orbit": {"sizes_of_spin_moments_μB": {"Pu": 4.98}, "net_spin_moment_μB_per_formula_unit": 5.56}, "without_it_on_the_same_k_points": {"sizes_of_spin_moments_μB": {"Pu": 5.21}, "net_spin_moment_μB_per_formula_unit": 5.78}, "list_of_orders": [{"order": "parallel spins", "energy_meV_per_magnetic_atom": 0}, {"order": "spins opposed in 1/3 of the Pu–Pu pairs at 4.30 Å, 2/3 at 7.45 Å and 1/6 at 7.52 Å", "energy_meV_per_magnetic_atom": 7.6}, {"order": "spins opposed in 2/3 of the Pu–Pu pairs at 4.30 Å, 2/3 at 7.45 Å and 2/3 at 7.52 Å", "energy_meV_per_magnetic_atom": 34}, {"order": "spins opposed in 2/3 of the Pu–Pu pairs at 4.30 Å, 2/3 at 7.45 Å and 1/3 at 7.52 Å", "energy_meV_per_magnetic_atom": 35}]}, "structure": {"cell": {"a": 4.296, "c": 21.326}, "sites": [["Ac", "3a", 0, 0, 0], ["Pu", "3b", 0, 0, 0.5], ["Se", "6c", 0, 0, 0.2438]], "relaxed_in": "r²SCAN+rVV10", "starting_structure": "a calculated one from the Alexandria database"}, "ground_state": {"method": "r²SCAN+rVV10", "program": "dft", "energy_above_hull_meV_per_atom": 13}, "notes_on_the_results": {"notes": ["By their coarse meshes of k-points, the list's energies can be several meV off.", "This is the lowest state found from ten collinear starts. The list's distances and energies, per Pu, are from rougher runs with fewer k-points, on the structure relaxed from parallel spins. With the two compared states relaxed and with the full k-points, the best other state lies 5.4 meV per Pu higher. The best other state turns over less often than the simplest orders do, as with two layers up and two down, or unevenly, as with one spin in four. Against parallel spins, the lowest of the simplest lies at +24 meV per Pu with the full k-points. The list leaves out further states, from +35 up.", "Spin–orbit coupling takes the ground state's density of states at the Fermi level from 0.78 to 0.96 per eV per atom. So large a change may come from a sharp peak, and is then unreliable."]}}